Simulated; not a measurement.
{"formula": "C9H11CdClN6O", "space_group": "P-1", "property": "Bader charges", "method": {"name": "r²SCAN+rVV10, with Bader's analysis of the density", "program": "our DFT code", "known_error": "In our tests on over 100 crystals, our DFT code's and VASP's mean charges of an element differed by 0.01 e in the median, and by about 0.3 e at most, in perchlorates, where our DFT code's match a calculation with all the electrons."}, "notes": ["Sites are numbered by element in the order of the structure's list, and are given only where an element's atoms differ by 0.05 e or more.", "A Bader charge is not an oxidation state: in a salt it's usually smaller, and in an alloy it also counts how the atoms share the space.", "Our own script averages the atoms' charges, and gives any maximum of the density on a bond between two like atoms of a non-metal or metalloid to those atoms.", "The remaining notes are on the crystal's structure and ground state.", "The gap in r²SCAN+rVV10 is typically 20 to 30% too narrow, by our tests."], "values": {"mean_charges_e": {"Cd": 1.31, "C": 0.47, "O": -1.25, "N": -0.74, "H": 0.08, "Cl": -0.71}, "charges_of_unlike_sites_e": {"C1": 0.33, "C2": 1.49, "C3": 0.52, "C4": -0.04, "C5": 0.32, "C6": -0.03, "C7": 1.04, "C8": 0.56, "C9": -0.01, "N1": -0.19, "N2": -1.31, "N3": -0.7, "N4": -0.18, "N5": -1.31, "N6": -0.73, "H1": 0.11, "H2": 0.11, "H3": 0.07, "H4": 0.07, "H5": 0.11, "H6": 0.03, "H7": 0.05, "H8": 0.08, "H9": 0.11, "H10": 0.09, "H11": 0.05}, "mean_basin_volumes_Å3": {"Cd": 15.8, "C": 9.5, "O": 16.4, "N": 12.6, "H": 6.3, "Cl": 35.5}}, "structure": {"cell": {"a": 6.915, "b": 9.664, "c": 9.829, "alpha": 78.5, "beta": 85.41, "gamma": 76.49}, "sites": [["Cd", "2i", 0.2348, 0.0188, 0.1459], ["C", "2i", 0.0423, 0.5183, 0.7399], ["C", "2i", 0.1254, 0.3212, 0.9367], ["C", "2i", 0.1263, 0.1441, 0.4455], ["C", "2i", 0.1507, 0.2102, 0.554], ["C", "2i", 0.2926, 0.5198, 0.906], ["C", "2i", 0.3316, 0.2457, 0.5635], ["C", "2i", 0.4002, 0.8948, 0.7434], ["C", "2i", 0.4449, 0.1467, 0.3593], ["C", "2i", 0.4812, 0.2139, 0.4644], ["O", "2i", 0.2088, 0.2606, 0.0474], ["N", "2i", 0.1225, 0.9371, 0.8502], ["N", "2i", 0.1532, 0.4468, 0.8634], ["N", "2i", 0.2133, 0.8793, 0.7442], ["N", "2i", 0.2489, 0.9863, 0.9114], ["N", "2i", 0.2692, 0.1125, 0.3495], ["N", "2i", 0.425, 0.9604, 0.8463], ["H", "2i", -0.0137, 0.1177, 0.4317], ["H", "2i", 0.0192, 0.2754, 0.8921], ["H", "2i", 0.0465, 0.3768, 0.2435], ["H", "2i", 0.0562, 0.5478, 0.2803], ["H", "2i", 0.0286, 0.231, 0.6291], ["H", "2i", 0.1446, 0.5356, 0.6506], ["H", "2i", 0.2184, 0.6307, 0.914], ["H", "2i", 0.3497, 0.4603, 1.0057], ["H", "2i", 0.3608, 0.2941, 0.648], ["H", "2i", 0.3746, 0.762, 0.5303], ["H", "2i", 0.4158, 0.5219, 0.8291], ["Cl", "2i", 0.2952, 0.7502, 0.2266]], "relaxed_in": "r²SCAN+rVV10", "starting_structure": "a measured one from the Crystallography Open Database"}, "ground_state": {"method": "r²SCAN+rVV10", "program": "our DFT code", "energy_above_hull_meV_per_atom": 215, "magnetic_order": "none"}, "notes_on_the_results": {"notes": ["The basins leave out 5% of the cell, where the density is under 0.001 electrons per bohr³.", "The remaining notes are on the crystal's structure and ground state.", "Its volume ends 6% smaller than in the measured structure from which it began. The calculation leaves out thermal and zero-point expansion."]}, "run_times": {"this_property": ["Our DFT code, r²SCAN+rVV10 single point with Bader charges (58 atoms, 72 k-points): 50 s on 16 vCPUs (AMD EPYC)."]}}